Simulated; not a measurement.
{"formula": "SbAsTe3", "space_group": "Pnma", "property": "electric field gradients and quadrupole couplings", "method": {"name": "r²SCAN+rVV10", "program": "dft", "known_error": "In our tests on 74 crystals, 83 quadrupole couplings of various elements lay typically 10% from the measured ones, and within 25% four times in five, though small ones can be far off."}, "notes": ["The gradients are for atoms at rest. Vzz is the tensor's principal value of largest size. A coupling is the size of eQVzz/h, for the isotope's tabulated quadrupole moment Q (Stone, IAEA, INDC(NDS)-0833, 2021). A site's number counts its element's sites in the structure's order.", "Spin–orbit coupling is left out, which can move the gradients at and beside Sb and Te. In our tests it moved some heavy elements' by next to nothing, and Bi's in Bi₂Se₃ by over half.", "The remaining notes are on the crystal's structure and ground state.", "Without spin–orbit coupling, a narrow gap in r²SCAN+rVV10 of a compound of Sb, Te, Hg or Tl can be too wide as well as too narrow.", "With spin–orbit coupling a gap in r²SCAN+rVV10 is usually too narrow, so it needn't be nearer the real one than the gap without."], "caution": "The crystal's structure or ground state is in some doubt; see the notes after the results.", "values": {"sites": {"Sb": {"Vzz_1e21_V_per_m2": -15.7, "asymmetry": 0.31, "isotope": "121Sb", "quadrupole_coupling_size_MHz": 206, "highest_NQR_line_MHz": 60.8}, "As": {"Vzz_1e21_V_per_m2": -2.56, "asymmetry": 0.73, "Vzz_axis": "at 59° to its shortest bond (to Te)", "isotope": "75As", "quadrupole_coupling_size_MHz": 19.2, "highest_NQR_line_MHz": 10.4}, "Te1": {"Vzz_1e21_V_per_m2": 14.9, "asymmetry": 0.63}, "Te2": {"Vzz_1e21_V_per_m2": 27.1, "asymmetry": 0.64}, "Te3": {"Vzz_1e21_V_per_m2": -14.3, "asymmetry": 0.35}}}, "structure": {"cell": {"a": 10.208, "b": 4.133, "c": 15}, "sites": [["Sb", "4c", 0.0382, 0.25, 0.1331], ["As", "4c", 0.1446, 0.25, 0.5488], ["Te", "4c", 0.0082, 0.25, 0.3818], ["Te", "4c", 0.1729, 0.25, 0.9683], ["Te", "4c", 0.2939, 0.25, 0.7107]], "relaxed_in": "r²SCAN+rVV10", "starting_structure": "a calculated one from the Alexandria database"}, "ground_state": {"method": "r²SCAN+rVV10", "program": "dft", "energy_above_hull_meV_per_atom": 11, "magnetic_order": "none"}, "notes_on_the_results": {"notes": ["By Löwdin's projections, As's p orbital along the axis of Vzz holds 1.03 electrons, and the two across it 0.99 each on average. These counts move charge from anions to cations, so they compare only between sites with like neighbours, and to about 0.03 electron. In our tests an imbalance of under 0.2 electron followed the gradient poorly.", "The remaining notes are on the crystal's structure and ground state.", "The ground state's band edges weren't searched for again with spin–orbit coupling, so its gap with that may be too wide."]}, "run_times": {"this_property": ["r²SCAN+rVV10 single point with electric field gradients (20 atoms, 60 k-points): 18 s on 16 vCPUs (AMD EPYC).", "r²SCAN+rVV10 single point (20 atoms, 60 k-points): 29 s on 16 vCPUs (AMD EPYC).", "Together these used 13 vCPU-minutes."]}}